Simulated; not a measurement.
{"formula": "Zr5Ge3", "space_group": "P6_3/mcm", "property": "core-level shift in X-ray photoemission", "of": {"line": "Zr 3d", "reference": "zirconium, in space group 194"}, "method": {"name": "r²SCAN without spin–orbit coupling, with a core electron lifted to the Fermi level on one atom in a supercell of 96 atoms, and the valence electrons relaxed (ΔSCF). Our own script subtracts the reference crystal's result", "program": "VASP 6.6.1", "known_error": "In our tests on 43 lines of metals it missed the measured shifts by 0.3 eV on average, and Pd's and Pt's in intermetallics were about 0.6 too high."}, "notes": ["The sites of Zr are numbered as the structure lists them, and a value without a site is the mean over its atoms.", "A positive shift is a higher binding energy than the reference's. The initial-state part is from the level's depth in the ground state, and the screening part is positive where the hole is screened less well than in the reference. Satellites, vibrations and surfaces are left out.", "The level's depth is from the crystal's own cell, and the screening part from two runs of the supercell with the same settings, with the hole and without. There the hole's atom is a species of its own, and the others may have softer PAW files.", "The reference was calculated at its measured structure."], "structure": {"cell": {"a": 8.081, "c": 5.617}, "sites": [["Zr", "4d", "1/3", "2/3", 0], ["Zr", "6g", 0.2544, 0, 0.25], ["Ge", "6g", 0.6125, 0, 0.25]], "relaxed_in": "r²SCAN", "starting_structure": "a calculated one from the Materials Project"}, "values": {"binding_energy_from_the_fermi_level_eV": 178.9, "binding_energy_shift_eV": 0.1, "initial_state_part_eV": 0.05, "screening_part_eV": 0.04, "binding_energy_from_the_fermi_level_by_site_eV": {"Zr1": 178.38, "Zr2": 179.24}, "binding_energy_shift_by_site_eV": {"Zr1": -0.42, "Zr2": 0.44}, "initial_state_part_by_site_eV": {"Zr1": -0.46, "Zr2": 0.39}, "screening_part_by_site_eV": {"Zr1": 0.04, "Zr2": 0.05}, "counted_from": "the Fermi level", "reference_counted_from": "the Fermi level"}, "ground_state": {"method": "r²SCAN", "program": "our DFT code", "energy_above_hull_meV_per_atom": 0, "magnetic_order": "none"}, "run_times": {"this_property": ["VASP, r²SCAN ground state with its core levels, 2 runs: 45 s (2 atoms, 5,733 k-points) and 3.8 min (16 atoms, 324 k-points) on 16 vCPUs (AMD EPYC).", "VASP, r²SCAN ΔSCF core-level binding energy from a ground state and a core-hole run, 3 runs: from 9.2 min (36 atoms, 48 k-points) to 58 min (96 atoms, 3×3×3 k-mesh) on 16 vCPUs (AMD EPYC), summing to 1.8 h.", "Together these used 29 vCPU-hours.", "Its runs, timed or not, include those on its reference."]}}